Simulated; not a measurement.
{"material": "amorphous Bi₅₃Pb₃₃Ta₁₄ oxide", "nominal_atomic_percent": {"Bi": 21.41, "O": 59.6, "Pb": 13.33, "Ta": 5.66}, "how_its_cells_were_made": "The learned potential PET-MAD-S 1.6 cooled 6 melts of about 102 atoms (starting temperature 4000 to 4500 K) at 89 to 99 K/ps, with its pressure corrected to DFT's, to 45% of their starting temperature, and then to 300 K in a few ps. VASP, in r²SCAN+rVV10 without spin, then relaxed each glass's atoms and volume at 0 K. Springs kept the hot anions from pairing. So fast a quench leaves more disorder than a real glass has, and the composition may really crystallise or unmix.", "cell": "Number 2 of 6. One cell's values scatter about the glass's.", "atoms_in_the_cell": {"Bi": 22, "O": 61, "Pb": 13, "Ta": 6}, "structure": {"method": "A learned potential's quench, last relaxed in r²SCAN+rVV10 by our DFT code.", "cubic_cell_side_angstrom": 12.456, "positions_angstrom": {"Bi": [[1.23, 3.52, 9.78], [8.94, 0.33, 5.07], [5.57, 7.99, 10.58], [1.27, 12.14, 9.22], [4.56, 4.43, 8.55], [7.81, 6.14, 8.43], [7.26, 9.34, 7.12], [4.19, 11.08, 11.27], [6.8, 6.24, 4.77], [7.34, 11.78, 10.06], [11.66, 4.57, 12.32], [6.77, 2.3, 11.88], [0.52, 0.8, 0.13], [7.36, 2.29, 7.72], [0.52, 7.26, 2.23], [12.34, 4.01, 3.09], [2.11, 6.93, 11.34], [10.59, 7.51, 5.71], [6.42, 9.55, 1.19], [4.44, 6.57, 1.62], [1.29, 9.36, 5.89], [9.89, 10.76, 0.69]], "O": [[6.38, 4.91, 9.46], [3.63, 5.69, 12.21], [6.89, 0.15, 11.94], [12.06, 2.74, 7.29], [4.42, 4.31, 3.96], [5.49, 4.48, 1.41], [1.94, 11.53, 11.28], [2.63, 7.79, 1.31], [6.71, 2.11, 1.65], [5.45, 11.63, 9.19], [11.24, 1.97, 0.2], [1.53, 5.53, 3.03], [5.24, 2.65, 7.68], [0.52, 10.55, 4.3], [5.72, 8.4, 2.93], [1.58, 5.6, 9.81], [0.92, 7.57, 4.95], [1.26, 3.51, 11.91], [5.74, 7.69, 0.33], [7.41, 1.49, 9.66], [11.84, 9.08, 6.8], [11.64, 11.64, 12.15], [6.7, 8.47, 5.3], [3.4, 9.39, 4.15], [2.77, 12.17, 3.38], [7.3, 4.09, 3.82], [0.73, 0.46, 5.77], [11.5, 3.94, 10.29], [6.93, 0.46, 6.79], [11.32, 5.91, 2.42], [10.73, 1.64, 4.8], [11.68, 4.58, 4.97], [3.73, 9.2, 10.57], [10.19, 6.23, 11.86], [9.57, 11.45, 2.82], [8.77, 2.73, 12.12], [9.9, 3.7, 2.82], [8.71, 8.51, 0.78], [5.8, 11.14, 3.48], [11.84, 12.38, 8.04], [1.48, 2.18, 3.66], [10.45, 9.24, 11.11], [0.54, 6.31, 0.18], [10.48, 11.41, 5.35], [6.39, 7.78, 8.21], [8.92, 6.25, 4.48], [12.19, 12.37, 2.73], [7.95, 7.58, 10.42], [9.59, 1.01, 7.01], [11.36, 9.78, 1.79], [4.38, 10.33, 0.93], [6.93, 5.37, 6.63], [5.08, 1.81, 3.76], [9.0, 8.03, 7.01], [0.37, 1.16, 10.45], [0.24, 10.32, 9.45], [6.36, 9.87, 11.24], [5.25, 10.3, 6.23], [2.18, 4.59, 6.03], [10.48, 8.9, 4.16], [3.63, 3.38, 10.14]], "Pb": [[0.38, 9.78, 11.59], [2.47, 9.97, 2.09], [10.76, 10.35, 8.28], [9.39, 1.81, 1.69], [9.11, 5.78, 2.2], [4.82, 12.36, 7.16], [0.24, 4.97, 6.89], [2.91, 6.19, 4.72], [4.8, 0.28, 2.2], [3.36, 2.69, 5.21], [3.51, 3.47, 12.36], [10.38, 1.94, 10.48], [9.49, 3.83, 5.06]], "Ta": [[5.24, 9.64, 4.4], [11.52, 1.16, 6.58], [9.34, 7.83, 11.62], [11.1, 10.57, 3.6], [5.84, 3.4, 2.92], [1.11, 0.36, 3.9]]}}, "density": {"method": "The volume that VASP's r²SCAN+rVV10 gave after the learned potential's quench.", "known_error": "It was 4% from the measured density (root mean square) in 45 oxide glasses and dense films.", "g_per_cm3": 8.04}, "thermal_conductivity": {"method": "Calculated by the harmonic theory of Allen and Feldman, in r²SCAN+rVV10 without spin, by our plane-wave PAW DFT code. That relaxed the cell's atoms again at its volume, to 0.003 eV/Å, and found its force constants by perturbation theory, at 500 eV and Γ. They were interpolated to 4×4×4 wavevectors, with the long-ranged forces of the Born charges. A mode's diffusivity sums its couplings to the others by the heat flux, and we gave that sum's delta function a Gaussian's standard deviation of 0.71 meV, which is four spacings of the lower half of the modes. The modes have Bose–Einstein statistics, and the structure is frozen at every temperature. Anharmonicity, the long free paths of sound waves, any electrons' heat and a film's interfaces are left out.", "known_error": "It usually reads low, and it failed its check on films. For about 55 bulk oxide glasses at room temperature, it gave a median 0.8 of the measured value, and 0.65 to 1.1 for eight in ten. About a quarter of those were measured as diffusivities, which we multiplied by our own heat capacities. For 19 oxide and nitride films the median was 0.8 too, but that range was 0.5 to 1.6, and it predicted the changes between one laboratory's films no better than assuming none. In–Zn and In–Ga–Zn oxides read 0.45 to 0.75, and no oxide of Hf or Zr could be checked. Other temperatures are nearly unchecked, and the cold values can be much lower still, as Si₃N₄'s was at 100 K.", "at_300_k_w_per_m_k": 0.378, "along_x_y_and_z_at_300_k_w_per_m_k": [0.379, 0.392, 0.364], "by_temperature_w_per_m_k": {"100 K": 0.218, "150 K": 0.279, "200 K": 0.324, "250 K": 0.356, "300 K": 0.378, "400 K": 0.405, "500 K": 0.419, "600 K": 0.428}}, "dielectric_response": {"method": "Perturbation theory in r²SCAN+rVV10 by our DFT code, on a shifted 2×2×2 mesh, with the ions' part from the harmonic modes at Γ. One soft mode can dominate that part in a cell.", "known_error": "These weren't themselves checked against measurements. In 356 oxide cells both constants were a median 2% above those of a method in VASP, whose static constant erred by about 25% against measured oxides. That one was 1.6 to 1.8 times too high for five of nine films with much La or Zr, and only 0.4 to 0.6 of the four highest measured constants, those of Nb₂O₅, SrTa₂O₆, LaLuO₃ and a bismuth borate.", "electronic_dielectric_constant": 4.78, "static_dielectric_constant": 23.4, "mean_born_charges_e": {"Bi": 3.71, "O": -2.48, "Pb": 2.93, "Ta": 5.26}}, "run_times": ["r²SCAN+rVV10 relaxation, perturbation theory with a field and Allen–Feldman sums in our DFT code (102 atoms): 1,262 s on 16 vCPUs (AMD EPYC)."]}